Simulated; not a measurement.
{"formula": "La4YSc3Se8", "space_group": "R-3m", "property": "band gap", "method": {"name": "HSE06, without phonons or spin–orbit coupling", "program": "dft", "known_error": "In our tests HSE06 closed several narrow gaps, of up to 0.3 eV, and an optical one of 0.75 eV. A zero can also be false where the real crystal has a lower symmetry."}, "notes": ["The calculation keeps the crystal's symmetry, so it could miss a gap that needs orbitals or charges to order, or atoms to pair."], "structure": {"cell": {"a": 8.124, "c": 20.73}, "sites": [["La", "3a", 0, 0, 0], ["La", "9e", 0.5, 0, 0], ["Y", "3b", 0, 0, 0.5], ["Sc", "9d", 0.5, 0, 0.5], ["Se", "6c", 0, 0, 0.2385], ["Se", "18h", 0.1628, 0.8372, 0.0934]], "relaxed_in": "r²SCAN", "starting_structure": "a calculated one from the Alexandria database"}, "values": {"band_gap_eV": 0.0}, "ground_state": {"method": "r²SCAN", "program": "dft", "energy_above_hull_meV_per_atom": 37, "band_gap_eV": 0.0, "magnetic_order": "none"}, "run_times": {"this_property": ["HSE06 single point with band energies (16 atoms, 50 k-points, bands at 10 k-points): 3.0 min on 16 vCPUs (Intel Xeon)."]}}